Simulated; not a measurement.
{"formula": "Sr3GaAl", "space_group": "Pmmn", "property": "Bader charges", "method": {"name": "r²SCAN, with Bader's analysis of the density", "program": "our DFT code", "known_error": "In our tests on over 100 crystals, our DFT code's and VASP's mean charges of an element differed by 0.01 e in the median, and by about 0.3 e at most, in perchlorates, where our DFT code's match a calculation with all the electrons."}, "notes": ["Sites are numbered by element in the order of the structure's list, and are given only where an element's atoms differ by 0.05 e or more.", "A Bader charge is not an oxidation state: in a salt it's usually smaller, and in an alloy it also counts how the atoms share the space.", "Our own script averages the atoms' charges, and gives any maximum of the density on a bond between two like atoms of a non-metal or metalloid to those atoms.", "Electrons between the atoms, as in an electride, count as an atom's unless the density has a maximum there."], "structure": {"origin_choice": 2, "cell": {"a": 4.314, "b": 10.071, "c": 8.672}, "sites": [["Sr", "2a", 0.25, 0.25, 0.0554], ["Sr", "4e", 0.25, 0.5494, 0.3156], ["Ga", "2b", 0.25, 0.75, 0.6571], ["Al", "2a", 0.25, 0.25, 0.4925]], "relaxed_in": "r²SCAN", "starting_structure": "a calculated one from the Alexandria database"}, "values": {"mean_charges_e": {"Sr": 0.94, "Ga": -2.14, "Al": -0.68}, "charges_of_unlike_sites_e": {"Sr1": 0.73, "Sr2": 1.05}, "mean_basin_volumes_Å3": {"Sr": 34.4, "Ga": 47.5, "Al": 37.7}}, "ground_state": {"method": "r²SCAN", "program": "our DFT code", "energy_above_hull_meV_per_atom": 76, "magnetic_order": "none"}, "run_times": {"this_property": ["Our DFT code, r²SCAN single point with Bader charges (10 atoms, 270 k-points): 34 s on 4 vCPUs (AMD EPYC)."]}}